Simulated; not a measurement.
{"formula": "Pd5AgAu12", "space_group": "C2/m", "property": "plasma frequency and Fermi velocity", "method": {"name": "r²SCAN", "program": "The DFT code and BoltzTraP2 26.3.1", "known_error": "In our tests on 28 metals, its plasma frequencies missed the measured ones by 13% in the median and were mostly too high, most of all in the magnets Fe and FeSn, at 1.7 and 2.6 times the measured."}, "notes": ["BoltzTraP2 interpolated the bands from 12322 irreducible k-points. The sums over the Fermi surface are at 300 K, without spin–orbit coupling. The plasma frequency is Drude's, unscreened. All electrons are taken to have one mean free path λ, which isn't calculated. Correlations that make electrons heavier are left out."], "structure": {"cell": {"a": 14.862, "b": 8.616, "c": 4.953, "beta": 108.46}, "sites": [["Pd", "2a", 0, 0, 0], ["Pd", "4i", 0.1664, 0, 0.4975], ["Pd", "4i", 0.3334, 0, 0.9976], ["Ag", "2d", 0, 0.5, 0.5], ["Au", "4g", 0, 0.3333, 0], ["Au", "4h", 0, 0.1634, 0.5], ["Au", "8j", 0.1665, 0.1648, 0.9981], ["Au", "8j", 0.1674, 0.3347, 0.5006]], "relaxed_in": "r²SCAN", "starting_structure": "a calculated one from the Alexandria database"}, "values": {"plasma_frequency_eV": 6.72, "rms_fermi_velocity_1e5_m_per_s": 9.82, "resistivity_times_mean_free_path_1e-16_ohm_m2": 11.0, "lowest_plasma_frequency_eV": 6.49, "highest_plasma_frequency_eV": 6.87, "resistivity_times_mean_free_path_along_best_axis_1e-16_ohm_m2": 10.7, "resistivity_times_mean_free_path_along_worst_axis_1e-16_ohm_m2": 11.6}, "ground_state": {"method": "r²SCAN", "program": "dft", "energy_above_hull_meV_per_atom": 5, "magnetic_order": "none"}, "notes_on_the_results": {"notes": ["The plasma frequency is 6.87 eV along b, 6.80 at 10° from a and 6.49 at 10° from the normal to the ab plane, with a root mean square of 6.72. On their own k-mesh, these sums have 0.30 states per eV and atom at the Fermi level.", "The resistivity times λ is 10.7 × 10⁻¹⁶ Ω m² at 6° from the normal to the bc plane, 10.8 along b and 11.6 at 6° from c, with a harmonic mean of 11.0."]}, "run_times": {"this_property": ["r²SCAN single point with band energies, 42 runs (18 atoms, 144 k-points): from 32 s (bands at 77 k-points) to 3.2 min (bands at 560 k-points) on 16 vCPUs, summing to 79 min.", "BoltzTraP2, band interpolation and Boltzmann transport, 4 runs (18 atoms, 9 bands): from 10 s (77 irreducible k-points) to 22 s (1,506 irreducible k-points) on 4 vCPUs (Intel Xeon), summing to 56 s.", "BoltzTraP2, band interpolation and Boltzmann transport, 2 runs (18 atoms, 9 bands): 58 s (4,278 irreducible k-points) and 6.9 min (12,322 irreducible k-points) on 32 vCPUs (Intel Xeon).", "Together these used 25 vCPU-hours."]}}